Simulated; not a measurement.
{"series": "Se in place of the N on the dangling bonds in a stack of SiO₂ on the polar faces of GaN", "what_changes": "the site", "about": "These values are gathered from the members' own records, and the series may have further members that aren't given here. A pair of members is compared in the methods that have both. The methods disagree on it if two put it in opposite orders, each by more than any stated margin, and it's otherwise too close to tell if one is within that margin. Signs are counted likewise. A percentage is null where the mean size is within the margin. Agreement between methods doesn't show that they're right.", "quantities": [{"quantity": "the energy that passivation takes up, in eV, with atoms exchanged with their elements and the Fermi level at mid-gap in GaN", "methods_and_checks": ["Plane-wave PAW DFT, with waves that fade out about a cutoff of 510 eV and end at 561, the one k-point (¼, ¼, ¼) and 0.01 eV of Gaussian smearing. The meta-GGA r²SCAN and the screened hybrid HSE06 each relaxed all the atoms, at a fixed lattice. The learned potential PET-MAD proposed the forms. Each defect is in its lowest held charge, and a group such as OH is whole unless a note says otherwise. A layer's band edges are calculated apart, in the same functional on a k-mesh, and lined up by the potential at its inner atoms. They are the bulk material's, and lack a thin layer's confinement, though a monolayer's are those of the lone sheet. A crystal's have r²SCAN's shift from spin–orbit coupling, which nothing else has, and a glass's lie in the tails of its bands. Against 10 measured activation energies of H₂'s reaction with dangling bonds and of the H's loss, with zero-point terms, HSE06 was 0.35 eV off on average (16% of their size). That missed our marks, but beat predicting no change between like cases. The others' mean misses were: HISS 0.36 eV (17%), r²SCAN 0.39 eV (18%). At the Si and Ge of a channel, its barriers counted from H₂ in the gas were on average 0.33 eV too low (21%), and its energies to free an H atom 0.48 eV too high (18%). Some of the measured barriers count from H₂ dissolved in the oxide, which could move that first error by 0.1 eV (6%) either way. Those are all in Si, SiGe, SiC or SiO₂, and no other material's, passivant's or step's energy was checked. r²SCAN's anharmonic X–H stretches were on average 2.6% from 12 measured ones, some of them on free surfaces. That failed our check, as it did no better between like cases than predicting no change. Against 10 measured levels of dangling bonds at Si and SiC under SiO₂, HSE06 was 0.58 eV off on average (28% of the gap). That failed our check, as it did no better between like cases than predicting no change. On Si its +1/0 levels were on average 0.31 eV too low (28%), and its 0/−1 levels 0.13 eV too high (12%). On SiC those of a C adatom over a second-layer C, which may not be the measured centre, were 2.01 eV too high (62%). On the hollow site, which was tried afterwards, its +1/0 level was 0.43 eV too low (13%), and its 0/−1 level 0.92 eV too high (28%). Against 46 measured levels of main-group defects in bulk crystals, placed in the middle of such stacks' channels, HSE06 gave a value for 43, and was 0.13 eV off on average (7% of the gap). That missed our marks, but beat predicting no change between like cases. Against 24 measured levels of transition metals placed likewise, HSE06 was 0.18 eV off on average (13% of the gap). That passed our check. Against 9 measured levels in insulators, which are less surely assigned, HSE06 gave a value for 7, and was 0.54 eV off on average (8% of the insulator's calculated gap), mostly too low. That missed our marks, but beat predicting no change between like cases. Against 36 measured valence offsets at insulators, HSE06 was 0.73 eV off on average (36% of their size), mostly too low. That missed our marks, but beat predicting no change between like cases. HSE06's isotropic hyperfine couplings were a median of 22% from 9 measured ones. That missed our marks, but beat predicting no change between like cases. For SiO₂ on the polar faces of GaN, the HSE06 barrier for holes from GaN into amorphous SiO₂, at its (0001) face, is 1.16 eV (53%) under the median of 4 laboratories' measurements, which span 1.4 eV. For SiO₂ on the polar faces of GaN, the HSE06 barrier for holes from GaN into amorphous SiO₂, at its (000-1) face, is 1.60 eV (60%) under the median of 2 laboratories' measurements, which span 1.1 eV. For SiO₂ on the polar faces of GaN, the HSE06 barrier for electrons from GaN into amorphous SiO₂, at its (0001) face, is 0.31 eV (11%) over one laboratory's measurement. For SiO₂ on the polar faces of GaN, the HSE06 barrier for electrons from GaN into amorphous SiO₂, at its (000-1) face, is 1.10 eV (52%) over one laboratory's measurement."], "members": [{"member": "a dangling bond on N, backed by three Ga, at H173, 1.1 Å into the GaN from interface 2, the N face, (000-1), of GaN under SiO₂", "HSE06": -0.72, "HISS": -0.72, "r²SCAN": -0.52}, {"member": "a dangling bond on N, backed by three Ga, at H174, 1.0 Å into the GaN from interface 2, the N face, (000-1), of GaN under SiO₂", "note": "With the passivant: In HSE06's charge +2 every held start rebonded, so that the defect left the site at which it was made, or spread into the glass. A level to a charge that stayed includes that rearrangement, which needn't be undone when the carrier returns.", "HSE06": -0.94, "HISS": -0.99, "r²SCAN": -0.72}], "agreement": {"margin": 0.05, "all methods": {"on_each_member's_sign": {"agree": 2, "disagree": 0}, "on_each_pair's_order": {"agree": 1, "disagree": 0}}, "HISS against HSE06": {"on_each_member's_sign": {"agree": 2, "disagree": 0}, "on_each_pair's_order": {"agree": 1, "disagree": 0}, "mean_difference": -0.025, "mean_absolute_difference_as_percent_of_the_mean_size": 3.0, "mean_absolute_difference_in_changes_between_members_as_percent_of_their_mean_size": 22.7}, "r²SCAN against HSE06": {"on_each_member's_sign": {"agree": 2, "disagree": 0}, "on_each_pair's_order": {"agree": 1, "disagree": 0}, "mean_difference": 0.21, "mean_absolute_difference_as_percent_of_the_mean_size": 25.3, "mean_absolute_difference_in_changes_between_members_as_percent_of_their_mean_size": 9.1}}}, {"quantity": "the level +2/+1 with the passivant, in eV over the valence edge of GaN", "methods_and_checks": ["Plane-wave PAW DFT, with waves that fade out about a cutoff of 510 eV and end at 561, the one k-point (¼, ¼, ¼) and 0.01 eV of Gaussian smearing. The meta-GGA r²SCAN and the screened hybrid HSE06 each relaxed all the atoms, at a fixed lattice. The learned potential PET-MAD proposed the forms. Each defect is in its lowest held charge, and a group such as OH is whole unless a note says otherwise. A layer's band edges are calculated apart, in the same functional on a k-mesh, and lined up by the potential at its inner atoms. They are the bulk material's, and lack a thin layer's confinement, though a monolayer's are those of the lone sheet. A crystal's have r²SCAN's shift from spin–orbit coupling, which nothing else has, and a glass's lie in the tails of its bands. Against 10 measured activation energies of H₂'s reaction with dangling bonds and of the H's loss, with zero-point terms, HSE06 was 0.35 eV off on average (16% of their size). That missed our marks, but beat predicting no change between like cases. The others' mean misses were: HISS 0.36 eV (17%), r²SCAN 0.39 eV (18%). At the Si and Ge of a channel, its barriers counted from H₂ in the gas were on average 0.33 eV too low (21%), and its energies to free an H atom 0.48 eV too high (18%). Some of the measured barriers count from H₂ dissolved in the oxide, which could move that first error by 0.1 eV (6%) either way. Those are all in Si, SiGe, SiC or SiO₂, and no other material's, passivant's or step's energy was checked. r²SCAN's anharmonic X–H stretches were on average 2.6% from 12 measured ones, some of them on free surfaces. That failed our check, as it did no better between like cases than predicting no change. Against 10 measured levels of dangling bonds at Si and SiC under SiO₂, HSE06 was 0.58 eV off on average (28% of the gap). That failed our check, as it did no better between like cases than predicting no change. On Si its +1/0 levels were on average 0.31 eV too low (28%), and its 0/−1 levels 0.13 eV too high (12%). On SiC those of a C adatom over a second-layer C, which may not be the measured centre, were 2.01 eV too high (62%). On the hollow site, which was tried afterwards, its +1/0 level was 0.43 eV too low (13%), and its 0/−1 level 0.92 eV too high (28%). Against 46 measured levels of main-group defects in bulk crystals, placed in the middle of such stacks' channels, HSE06 gave a value for 43, and was 0.13 eV off on average (7% of the gap). That missed our marks, but beat predicting no change between like cases. Against 24 measured levels of transition metals placed likewise, HSE06 was 0.18 eV off on average (13% of the gap). That passed our check. Against 9 measured levels in insulators, which are less surely assigned, HSE06 gave a value for 7, and was 0.54 eV off on average (8% of the insulator's calculated gap), mostly too low. That missed our marks, but beat predicting no change between like cases. Against 36 measured valence offsets at insulators, HSE06 was 0.73 eV off on average (36% of their size), mostly too low. That missed our marks, but beat predicting no change between like cases. HSE06's isotropic hyperfine couplings were a median of 22% from 9 measured ones. That missed our marks, but beat predicting no change between like cases. For SiO₂ on the polar faces of GaN, the HSE06 barrier for holes from GaN into amorphous SiO₂, at its (0001) face, is 1.16 eV (53%) under the median of 4 laboratories' measurements, which span 1.4 eV. For SiO₂ on the polar faces of GaN, the HSE06 barrier for holes from GaN into amorphous SiO₂, at its (000-1) face, is 1.60 eV (60%) under the median of 2 laboratories' measurements, which span 1.1 eV. For SiO₂ on the polar faces of GaN, the HSE06 barrier for electrons from GaN into amorphous SiO₂, at its (0001) face, is 0.31 eV (11%) over one laboratory's measurement. For SiO₂ on the polar faces of GaN, the HSE06 barrier for electrons from GaN into amorphous SiO₂, at its (000-1) face, is 1.10 eV (52%) over one laboratory's measurement."], "members": [{"member": "a dangling bond on N, backed by three Ga, at H173, 1.1 Å into the GaN from interface 2, the N face, (000-1), of GaN under SiO₂", "HSE06": 0.15, "HISS": 0.39, "TASK": -0.47}, {"member": "a dangling bond on N, backed by three Ga, at H174, 1.0 Å into the GaN from interface 2, the N face, (000-1), of GaN under SiO₂", "note": "In HSE06 these two charges are never the lowest together. With the passivant: In HSE06's charge +2 every held start rebonded, so that the defect left the site at which it was made, or spread into the glass. A level to a charge that stayed includes that rearrangement, which needn't be undone when the carrier returns.", "HSE06": 0.63, "HISS": 0.82, "TASK": -0.25, "r²SCAN": -0.11}], "agreement": {"margin": 0.05, "HISS against HSE06": {"on_each_member's_sign": {"agree": 2, "disagree": 0}, "on_each_pair's_order": {"agree": 1, "disagree": 0}, "mean_difference": 0.215, "mean_absolute_difference_as_percent_of_the_mean_size": 55.1, "mean_absolute_difference_in_changes_between_members_as_percent_of_their_mean_size": 10.4}, "TASK against HSE06": {"on_each_member's_sign": {"agree": 0, "disagree": 2}, "on_each_pair's_order": {"agree": 1, "disagree": 0}, "mean_difference": -0.75, "mean_absolute_difference_as_percent_of_the_mean_size": 192.3, "mean_absolute_difference_in_changes_between_members_as_percent_of_their_mean_size": 54.2}}}, {"quantity": "the level +1/0 with the passivant, in eV over the valence edge of GaN", "methods_and_checks": ["Plane-wave PAW DFT, with waves that fade out about a cutoff of 510 eV and end at 561, the one k-point (¼, ¼, ¼) and 0.01 eV of Gaussian smearing. The meta-GGA r²SCAN and the screened hybrid HSE06 each relaxed all the atoms, at a fixed lattice. The learned potential PET-MAD proposed the forms. Each defect is in its lowest held charge, and a group such as OH is whole unless a note says otherwise. A layer's band edges are calculated apart, in the same functional on a k-mesh, and lined up by the potential at its inner atoms. They are the bulk material's, and lack a thin layer's confinement, though a monolayer's are those of the lone sheet. A crystal's have r²SCAN's shift from spin–orbit coupling, which nothing else has, and a glass's lie in the tails of its bands. Against 10 measured activation energies of H₂'s reaction with dangling bonds and of the H's loss, with zero-point terms, HSE06 was 0.35 eV off on average (16% of their size). That missed our marks, but beat predicting no change between like cases. The others' mean misses were: HISS 0.36 eV (17%), r²SCAN 0.39 eV (18%). At the Si and Ge of a channel, its barriers counted from H₂ in the gas were on average 0.33 eV too low (21%), and its energies to free an H atom 0.48 eV too high (18%). Some of the measured barriers count from H₂ dissolved in the oxide, which could move that first error by 0.1 eV (6%) either way. Those are all in Si, SiGe, SiC or SiO₂, and no other material's, passivant's or step's energy was checked. r²SCAN's anharmonic X–H stretches were on average 2.6% from 12 measured ones, some of them on free surfaces. That failed our check, as it did no better between like cases than predicting no change. Against 10 measured levels of dangling bonds at Si and SiC under SiO₂, HSE06 was 0.58 eV off on average (28% of the gap). That failed our check, as it did no better between like cases than predicting no change. On Si its +1/0 levels were on average 0.31 eV too low (28%), and its 0/−1 levels 0.13 eV too high (12%). On SiC those of a C adatom over a second-layer C, which may not be the measured centre, were 2.01 eV too high (62%). On the hollow site, which was tried afterwards, its +1/0 level was 0.43 eV too low (13%), and its 0/−1 level 0.92 eV too high (28%). Against 46 measured levels of main-group defects in bulk crystals, placed in the middle of such stacks' channels, HSE06 gave a value for 43, and was 0.13 eV off on average (7% of the gap). That missed our marks, but beat predicting no change between like cases. Against 24 measured levels of transition metals placed likewise, HSE06 was 0.18 eV off on average (13% of the gap). That passed our check. Against 9 measured levels in insulators, which are less surely assigned, HSE06 gave a value for 7, and was 0.54 eV off on average (8% of the insulator's calculated gap), mostly too low. That missed our marks, but beat predicting no change between like cases. Against 36 measured valence offsets at insulators, HSE06 was 0.73 eV off on average (36% of their size), mostly too low. That missed our marks, but beat predicting no change between like cases. HSE06's isotropic hyperfine couplings were a median of 22% from 9 measured ones. That missed our marks, but beat predicting no change between like cases. For SiO₂ on the polar faces of GaN, the HSE06 barrier for holes from GaN into amorphous SiO₂, at its (0001) face, is 1.16 eV (53%) under the median of 4 laboratories' measurements, which span 1.4 eV. For SiO₂ on the polar faces of GaN, the HSE06 barrier for holes from GaN into amorphous SiO₂, at its (000-1) face, is 1.60 eV (60%) under the median of 2 laboratories' measurements, which span 1.1 eV. For SiO₂ on the polar faces of GaN, the HSE06 barrier for electrons from GaN into amorphous SiO₂, at its (0001) face, is 0.31 eV (11%) over one laboratory's measurement. For SiO₂ on the polar faces of GaN, the HSE06 barrier for electrons from GaN into amorphous SiO₂, at its (000-1) face, is 1.10 eV (52%) over one laboratory's measurement."], "members": [{"member": "a dangling bond on N, backed by three Ga, at H173, 1.1 Å into the GaN from interface 2, the N face, (000-1), of GaN under SiO₂", "HSE06": 0.37, "HISS": 0.53, "TASK": -0.13, "r²SCAN": -0.02}, {"member": "a dangling bond on N, backed by three Ga, at H174, 1.0 Å into the GaN from interface 2, the N face, (000-1), of GaN under SiO₂", "note": "In HSE06 these two charges are never the lowest together. With the passivant: In HSE06's charge +2 every held start rebonded, so that the defect left the site at which it was made, or spread into the glass. A level to a charge that stayed includes that rearrangement, which needn't be undone when the carrier returns.", "HSE06": 0.23, "HISS": 0.34, "TASK": -0.25, "r²SCAN": -0.18}], "agreement": {"margin": 0.05, "HISS against HSE06": {"on_each_member's_sign": {"agree": 2, "disagree": 0}, "on_each_pair's_order": {"agree": 1, "disagree": 0}, "mean_difference": 0.135, "mean_absolute_difference_as_percent_of_the_mean_size": 45.0, "mean_absolute_difference_in_changes_between_members_as_percent_of_their_mean_size": 35.7}, "TASK against HSE06": {"on_each_member's_sign": {"agree": 0, "disagree": 2}, "on_each_pair's_order": {"agree": 1, "disagree": 0}, "mean_difference": -0.49, "mean_absolute_difference_as_percent_of_the_mean_size": 163.3, "mean_absolute_difference_in_changes_between_members_as_percent_of_their_mean_size": 14.3}, "r²SCAN against HSE06": {"on_each_member's_sign": {"agree": 0, "disagree": 1, "too_close_to_tell": 1}, "on_each_pair's_order": {"agree": 1, "disagree": 0}, "mean_difference": -0.4, "mean_absolute_difference_as_percent_of_the_mean_size": 133.3, "mean_absolute_difference_in_changes_between_members_as_percent_of_their_mean_size": 14.3}}}]}